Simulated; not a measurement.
{"formula": "Tl2Sr(SeO4)2", "space_group": "R-3m", "property": "spin–orbit splittings at the band edges", "method": {"name": "r²SCAN with spin–orbit coupling", "program": "dft", "known_error": "In our tests on 11 semiconductors with no atom heavier than tellurium, r²SCAN's split-off energies were typically 5% under the measured ones (in Carrier and Wei, arXiv:cond-mat/0403409), while its gaps are usually too narrow, and its spin splittings have had only one test against measurement (Sakano et al., arXiv:1205.3005)."}, "notes": ["The bands, and so the gap, were made self-consistent with spin–orbit coupling, with no atom moved.", "The crystal has an inversion, which with time reversal keeps every level twofold, so no band's spins are split.", "Coordinates of k are in the reciprocal axes of the conventional cell.", "The remaining notes are on the crystal's structure and ground state.", "The gap in r²SCAN is typically 20 to 30% too narrow, by our tests."], "structure": {"cell": {"a": 5.749, "c": 22.287}, "sites": [["Tl", "6c", 0, 0, 0.2017], ["Sr", "3a", 0, 0, 0], ["Se", "6c", 0, 0, 0.3954], ["O", "6c", 0, 0, 0.3216], ["O", "18h", 0.1566, 0.8434, 0.5802]], "relaxed_in": "r²SCAN", "starting_structure": "a calculated one from the Materials Cloud three-dimensional crystals database, as copied in the data set Massive Atomic Diversity"}, "values": {"r²SCAN_gap_without_the_coupling_eV": 4.24, "r²SCAN_gap_with_the_coupling_eV": 4.17, "valence_top_at": "near k = (0.01, 0.48, 0.98)", "conduction_bottom_at": "zone-boundary point k = (0, 0, 1.5)", "valence_spin_splitting_meV": 0, "valence_spin_splitting_coefficient_α_eV_Å": 0, "conduction_spin_splitting_meV": 0, "conduction_spin_splitting_coefficient_α_eV_Å": 0}, "ground_state": {"method": "r²SCAN", "program": "dft", "energy_above_hull_meV_per_atom": 0, "magnetic_order": "none"}, "notes_on_the_results": {"notes": ["Without the coupling, neither edge is a threefold level that lies clear of the other bands, so no split-off energy is given."]}, "run_times": {"this_property": ["r²SCAN+SOC single point with band energies (13 atoms, 49 k-points, with a search for the band edges over many further k-points): 12 s on 16 vCPUs (AMD EPYC)."]}}